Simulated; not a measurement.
{"formula": "CaAuGa", "space_group": "P-6m2", "property": "orbital make-up of the electronic states", "method": {"name": "r²SCAN, with Löwdin's projections of the states", "program": "our DFT code", "known_error": "In our tests on 61 crystals, our DFT code and VASP agreed within 0.05 eV on a centre and 1 point on a share nine times in ten, but another choice of orbitals often changes a share by 10 to 60% of itself, and typically moves a centre by 0.1 eV, or by 0.3 for an early metal's d and 0.7 for a metal's p."}, "notes": ["Our DFT code projects the states on free atoms' orbitals, made orthogonal by Löwdin's method, and our own script averages over energy, so counts and shares are approximate.", "A shell's centre is the mean energy of the middle 80% of its filled states, over all its element's atoms, and its marks are the means around their 10% and 90% points. Its count includes its share of the bonds, so a formally empty shell has one too.", "Energies are from the Fermi level, and states are counted down to −12 eV, or −17 for Ga 4s and Ga 4p. A shell may have gaps between its marks, so its centre is a mean and needn't be a level. Weight in a distant band can pull a mark far out, and the centre too.", "Densities of states are of both spins, and are converged to about 5%, except beside narrow peaks and in dips. Those at the Fermi level are averaged over about 0.1 eV, so beside a steep edge they take in its tail.", "The rest of the states lies in shells that aren't named, such as most elements' outer s, or in no orbital, as between the atoms. Most metals' empty p shells aren't projected on, so their neighbours' counts and shares take in part of that weight.", "The empty d shell of Ca is projected on for the shares, and not for the counts.", "The d shell of Ca is wide enough to take in part of the neighbours' states, so its weight at the Fermi level can be too high.", "These states are calculated without spin–orbit coupling, which would split Au 5d."], "caution": "The crystal's structure or ground state is in some doubt; see the notes after the results.", "values": {"filled_shells": {"Au 5d": {"electrons_per_atom": 9.7, "centre_eV": -4.81, "lower_mark_eV": -5.6, "upper_mark_eV": -3.9}, "Ga 4s": {"electrons_per_atom": 1.5, "centre_eV": -6.2, "lower_mark_eV": -8.1, "upper_mark_eV": -1.9}, "Ga 4p": {"electrons_per_atom": 2.8, "centre_eV": -2.21, "lower_mark_eV": -5.5, "upper_mark_eV": -0.3}}, "states_at_the_fermi_level_per_eV_per_atom": 0.42, "mean_states_per_eV_per_atom_in_ranges_from_the_fermi_level": {"−1.5 to 0 eV": 0.46, "−0.3 to 0 eV": 0.47, "0 to 0.3 eV": 0.39, "0 to 1.5 eV": 0.38}, "shares_at_the_fermi_level_percent": {"Ga 4p": 57, "Ca 3d": 23, "Au 5d": 7, "Ga 4s": 4, "the rest": 9}, "states_at_the_fermi_level_per_eV_per_atom_of_its_element": {"Ca 3d": 0.29, "Au 5d": 0.084, "Ga 4s": 0.045, "Ga 4p": 0.71}}, "structure": {"cell": {"a": 4.509, "c": 3.72}, "sites": [["Ca", "1a", 0, 0, 0], ["Au", "1d", "1/3", "2/3", 0.5], ["Ga", "1f", "2/3", "1/3", 0.5]], "relaxed_in": "r²SCAN", "starting_structure": "a calculated one from the Alexandria database"}, "ground_state": {"method": "r²SCAN", "program": "our DFT code", "energy_above_hull_meV_per_atom": 30, "magnetic_order": "none"}, "notes_on_the_results": {"notes": ["Within 1.5 eV of the Fermi level the density of states, per eV and atom and averaged over about 0.1 eV, is highest (0.63) at −0.45 eV. Within 1.5 eV of the Fermi level it is lowest (0.27) at the lower end of that range.", "The remaining notes are on the crystal's structure and ground state.", "The crystal lies 30 meV per atom above another structure of this formula, one built by analogy with a form of AcAuGa, in space group Imm2.", "Another structure of this formula, a measured one (COD 1510615) in space group Pnma, lies 23 meV per atom below the crystal."]}, "run_times": {"this_property": ["Our DFT code, r²SCAN single point with density of states, 2 runs (3 atoms, 810 k-points, 5,202-point k-mesh for the density of states): 34 to 38 s each on 4 vCPUs (Intel Xeon).", "Of these, the runs added for the analysis of the shells (methods run: r²SCAN) used 2.3 vCPU-minutes.", "Of these, the runs added for the analysis of the Fermi level (methods run: r²SCAN) used 2.5 vCPU-minutes.", "A calculation may also rest on runs that weren't added for it."]}}